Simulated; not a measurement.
{"formula": "Pb4MnSb3O13", "space_group": "Cm", "property": "relaxed structure and formation energy", "method": {"name": "r²SCAN+U (U = 1.7 eV on Mn)", "program": "dft", "known_error": "On oxides and halides with a U in our tests, it missed measured formation enthalpies by 0.03 eV per atom and volumes by 1% on average. Its competing phases and elements may have used any of our builds. Put on one zero, their energies agreed within 0.13 meV per atom in nine of ten, but about one magnetic run in fifty ended in another state."}, "notes": ["A learned potential took the relaxation's first steps, and DFT finished it. No distortion of lower symmetry was looked for, except any that an order of spins or orbitals brings, so the crystal may be unstable against one.", "The values with spin–orbit coupling rest on a further run, with no atom moved and the spins started along c. All the others leave it out. In our tests on four compounds of Pb, formation energies lay 0.12 eV per atom below measured enthalpies on average without the coupling, and 0.03 below with it.", "The hull is built from a list of measured and predicted phases of these elements, in the same method. Most of those were relaxed by a learned potential and then loosely by DFT, which in a few left the potential's cell as it was.", "The energies of the metals with a U, and of O₂, F₂ and Cl₂, each have a shift that is fitted to measured formation enthalpies.", "A label such as Pb1 counts that element's sites, in the structure's order.", "The formation energy is relative to fcc Pb, Mn's fitted energy, rhombohedral Sb and O₂'s fitted energy.", "Our list of phases has no other structure of this formula, so none was compared.", "Its gap is called direct or indirect in the zone of the magnetic cell, which is twice as large as the crystal's primitive cell and folds its bands.", "In our tests on oxides, the gap in r²SCAN with a U missed measured ones by 0.5 eV on average, and was about as often too wide as too narrow.", "r²SCAN+U can choose the wrong magnetic order, or give one to a crystal that really has none."], "caution": "Some of these results are doubtful; see the notes after them.", "values": {"formation_energy_eV_per_atom": -1.649, "energy_above_hull_meV_per_atom": 0, "band_gap_eV": 0.96, "gap_is_direct": true, "least_direct_gap_eV": 0.96, "density_g_per_cm3": 8.32, "volume_Å3_per_atom": 13.85, "magnetic_order": "antiferromagnetic", "kind_of_order_is_decided_in_this_method": true, "net_moment_μB_per_formula_unit": 0.0, "formation_energy_with_spin_orbit_eV_per_atom": -1.584, "band_gap_with_spin_orbit_eV": 0.86, "dimensions_of_bonding": 3, "is_polar": true, "nearest_neighbours_Å": {"Sb–O": 1.92, "Mn–O": 1.97, "Pb–O": 2.27}, "neighbours": {"Pb1 and Pb3": "7 O at 2.32 to 2.73 Å", "Pb2": "7 O (1 at 2.27 and 6 at 2.60 to 2.73 Å)", "Mn": "6 O at 1.97 to 2.23 Å [MnO₆ octahedron, uneven bonds, angles 86 to 94°]", "Sb1 and Sb2": "6 O at 1.92 to 2.03 Å [SbO₆ octahedron, angles 86 to 94°]", "O1, O4, O6 and O9": "2 Sb at 1.99 to 2.03 Å (136 to 138° apart) and 2 Pb at 2.58 to 2.73 Å", "O2 and O3": "1 Sb at 1.92 to 1.94 Å, 1 Mn at 2.15 to 2.23 Å (Sb–O–Mn 132 to 133°) and 2 Pb at 2.53 to 2.60 Å", "O5": "4 Pb (1 at 2.27, 2 at 2.32 and 1 at 2.33 Å)", "O7 and O8": "1 Mn at 1.97 to 1.99 Å, 1 Sb at 1.97 to 1.98 Å (Mn–O–Sb 136 to 137°) and 2 Pb at 2.64 to 2.73 Å"}, "shortest_distances_of_other_pairs_Å": {"Pb–Pb": 3.6, "Pb–Sb": 3.66, "Mn–Sb": 3.66, "Sb–Sb": 3.7, "Pb–Mn": 3.71}, "lowest_mixture_of_other_formulas": [{"formula": "Pb14Sb10O39", "space_group": "Amm2", "share_of_atoms": 0.833, "formation_energy_eV_per_atom": -1.575, "structure_is_by_analogy": true}, {"formula": "Mn2O3", "space_group": "Pbca", "share_of_atoms": 0.119, "formation_energy_eV_per_atom": -2.018, "structure_is_from": "the Materials Project"}, {"formula": "PbSb2O6", "space_group": "P-31m", "share_of_atoms": 0.048, "formation_energy_eV_per_atom": -1.651, "structure_is_from": "the Materials Project"}], "energy_above_that_mixture_meV_per_atom": -18}, "structure": {"cell": {"a": 12.683, "b": 7.422, "c": 7.551, "beta": 125.09}, "sites": [["Pb", "2a", 0, 0, 0], ["Pb", "2a", 0.0033, 0, 0.5004], ["Pb", "4b", 0.2442, 0.2488, 0.4922], ["Mn", "2a", 0.4983, 0, 0.9944], ["Sb", "2a", 0.4986, 0, 0.4999], ["Sb", "4b", 0.2489, 0.2509, 0.9982], ["O", "2a", 0.1764, 0, 0.9286], ["O", "2a", 0.4206, 0, 0.6549], ["O", "2a", 0.5795, 0, 0.3468], ["O", "2a", 0.8197, 0, 0.0647], ["O", "2a", 0.8767, 0, 0.6238], ["O", "4b", 0.1217, 0.3011, 0.6848], ["O", "4b", 0.1243, 0.3086, 0.0662], ["O", "4b", 0.3728, 0.1956, 0.9267], ["O", "4b", 0.3746, 0.2009, 0.3145]], "relaxed_in": "r²SCAN+U (U = 1.7 eV on Mn)", "before_relaxation": {"source": "a guess, made by putting other elements into another crystal's structure, and relaxing or resizing it with learned potentials", "space_group": "Cm", "cell": {"a": 12.678, "b": 7.41, "c": 7.539, "beta": 125.1}, "sites": [["Pb", "2a", 0, 0, 0], ["Pb", "2a", 0.0049, 0, 0.5026], ["Pb", "4b", 0.2434, 0.2484, 0.4881], ["Mn", "2a", 0.4991, 0, 0.9937], ["Sb", "2a", 0.5002, 0, 0.5012], ["Sb", "4b", 0.2505, 0.2505, 0.999], ["O", "2a", 0.1773, 0, 0.9275], ["O", "2a", 0.4241, 0, 0.6611], ["O", "2a", 0.5796, 0, 0.3439], ["O", "2a", 0.8212, 0, 0.0649], ["O", "2a", 0.8765, 0, 0.6231], ["O", "4b", 0.1238, 0.3013, 0.6849], ["O", "4b", 0.1256, 0.3093, 0.067], ["O", "4b", 0.3755, 0.195, 0.9295], ["O", "4b", 0.3754, 0.2002, 0.3162]]}}, "notes_on_the_results": {"notes": ["Through their 7 O, Pb1 and Pb3 each share edges with 3 Pb, 2 Mn and 4 Sb, and corners with 3 Pb. Through its 7 O, Pb2 shares edges with 3 Pb and 6 Sb, and corners with 3 Pb. Through its 6 O, Mn shares edges with 6 Pb, and corners with 6 Sb. Through its 6 O, each Sb shares edges with 6 Pb, and corners with 2 Mn and 4 Sb (Sb–O–Sb 136 to 138°).", "The relaxed crystal is itself among the listed phases, one built by analogy with a form of Pb₄FeSb₃O₁₃.", "The spins lie 7.3 Å or more apart and hardly couple, so they would be paramagnetic at all but the lowest temperatures.", "Occupations of the d shells' natural orbitals, out of 1 for each spin, with U = 1.7 eV on Mn: Mn, majority 1.00 × 2, 0.99, 0.98, 0.44 and minority 0.22, 0.14, 0.08, 0.06, 0.05.", "The electrons with a U may settle in several states, and this is the lowest that a search found in this cell."]}, "run_times": {"relaxation_and_ground_state": ["The learned potential PET-OMat, first guess at the structure, which DFT may not use (21 atoms): 15 s on 4 vCPUs (AMD EPYC).", "r²SCAN+U single point, 2 runs (21 atoms, 3×3×3 k-mesh, spin-polarised): 60 to 68 s each on 4 vCPUs (Intel Xeon).", "r²SCAN+U single point, 12 runs (spin-polarised): from 15 s (21 atoms, 48 k-points, light settings) to 71 s (42 atoms, 64 k-points) on 16 vCPUs (Intel Xeon), summing to 6.0 min.", "r²SCAN+U search for the lowest filling of the orbitals, 2 runs (spin-polarised, light settings): 41 s (21 atoms, 2×2×2 k-mesh) and 66 s (42 atoms, 4 k-points) on 4 vCPUs (Intel Xeon).", "r²SCAN+U relaxation (21 atoms, 4×4×4 k-mesh, spin-polarised, 6 steps): 42 s on 16 vCPUs (Intel Xeon).", "r²SCAN+U single point with band energies, 3 runs (42 atoms, spin-polarised): from 38 s (24 k-points, bands at 12 k-points) to 4.9 min (64 k-points, bands at 100 k-points) on 16 vCPUs (Intel Xeon), summing to 6.7 min.", "r²SCAN+U+SOC single point with band energies (42 atoms, 24 k-points, bands at 12 k-points): 3.4 min on 16 vCPUs (Intel Xeon).", "Together these used 4.7 vCPU-hours."]}}